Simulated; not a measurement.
{"formula": "Rh8Sn", "space_group": "I4/mmm", "property": "relaxed structure and formation energy", "method": {"name": "r²SCAN", "program": "dft", "known_error": "On alloys and other crystals with few anions or none in our tests, it missed measured formation enthalpies by 0.05 eV per atom and volumes by 1.5% on average. Its competing phases and elements may have used any of our builds. Put on one zero, their energies agreed within 0.13 meV per atom in nine of ten, but about one magnetic run in fifty ended in another state."}, "notes": ["A learned potential took the relaxation's first steps, and DFT finished it. No distortion of lower symmetry was looked for, except any that an order of spins or orbitals brings, so the crystal may be unstable against one.", "The values with spin–orbit coupling rest on a further run, with no atom moved and the spins started along c. All the others leave it out.", "The hull is built from a list of measured and predicted phases of these elements, in the same method. Most of those were relaxed by a learned potential and then loosely by DFT, which in a few left the potential's cell as it was.", "In our tests the cohesive energies of 22 transition metals missed by 0.4 eV per atom on average, and a compound carries its elements' errors in proportion.", "The states at the Fermi level are averaged over about 0.1 eV.", "A label such as Rh1 counts that element's sites, in the structure's order.", "The formation energy is relative to fcc Rh and grey Sn.", "Our list of phases has no other structure of this formula, so none was compared.", "r²SCAN puts grey tin, the reference for Sn, about 0.1 eV per atom too far below white tin, the metal (against the real difference in Mehl et al., arXiv:2010.07168). So a metal's formation energy can be about 0.1 eV too high for each Sn atom, as our fit to measured intermetallics also finds, with a wide scatter. That changes its energy above the hull only where elemental Sn is a competing phase."], "caution": "Some of these results are doubtful; see the notes after them.", "values": {"formation_energy_eV_per_atom": -0.072, "energy_above_hull_meV_per_atom": 56, "cohesive_energy_eV_per_atom": 5.27, "band_gap_eV": 0.0, "states_at_fermi_level_per_eV_per_atom": 1.29, "unenhanced_sommerfeld_coefficient_mJ_per_K2_per_mol_of_atoms": 3.04, "density_g_per_cm3": 12.09, "volume_Å3_per_atom": 14.37, "magnetic_order": "ferromagnetic", "kind_of_order_is_decided_in_this_method": false, "net_moment_μB_per_formula_unit": 2.01, "formation_energy_with_spin_orbit_eV_per_atom": -0.072, "band_gap_with_spin_orbit_eV": 0.0, "dimensions_of_bonding": 3, "is_polar": false, "nearest_neighbours_Å": {"Rh–Rh": 2.65, "Rh–Sn": 2.76}, "neighbours": {"Rh1": "10 Rh at 2.65 to 2.81 Å and 2 Sn at 2.77 Å [cuboctahedron]", "Rh2": "11 Rh at 2.67 to 2.74 Å and 1 Sn at 2.76 Å [cuboctahedron]", "Sn": "12 Rh (4 at 2.76 and 8 at 2.77 Å) [cuboctahedron]"}, "shortest_distances_of_other_pairs_Å": {"Sn–Sn": 3.87}, "lowest_mixture_of_other_formulas": [{"formula": "Rh", "share_of_atoms": 0.556}, {"formula": "Rh3Sn", "space_group": "I4/mmm", "share_of_atoms": 0.444, "formation_energy_eV_per_atom": -0.289, "structure_is_from": "our own calculations"}], "energy_above_that_mixture_meV_per_atom": 56}, "structure": {"cell": {"a": 8.181, "c": 3.866}, "sites": [["Rh", "8h", 0.3283, 0.3283, 0], ["Rh", "8i", 0.3368, 0, 0], ["Sn", "2a", 0, 0, 0]], "relaxed_in": "r²SCAN", "before_relaxation": {"source": "a calculated one from the Alexandria database", "space_group": "I4/mmm", "cell": {"a": 8.263, "c": 3.904}, "sites": [["Rh", "8h", 0.3292, 0.3292, 0], ["Rh", "8i", 0.3369, 0, 0], ["Sn", "2a", 0, 0, 0]]}}, "notes_on_the_results": {"notes": ["The magnetic order is undecided, since the lowest states are too close to rank with confidence. DFT often gives a metal weak moments that the real one lacks, so this one's may not be real.", "Its states at the Fermi level have no value with spin–orbit coupling, since the ground state and the further runs with it and without it don't all have the same net moment, which may or may not be the coupling's doing."]}, "run_times": {"relaxation_and_ground_state": ["The learned potential PET-MAD, first guess at the structure, which DFT may not use (9 atoms): 9 s on 4 vCPUs (Intel Xeon).", "r²SCAN single point, 22 runs: from 11 s (9 atoms, 320 k-points, light settings) to 64 s (9 atoms, 320 k-points, spin-polarised, light settings) on 4 vCPUs (Intel Xeon), summing to 14 min.", "r²SCAN single point, 12 runs (spin-polarised, light settings): from 10 s (18 atoms, 160 k-points) to 33 s (9 atoms, 320 k-points) on 16 vCPUs, summing to 4.1 min.", "r²SCAN relaxation, 3 runs (9 atoms): from 6 s (648 k-points, 5 steps) to 29 s (320 k-points, spin-polarised, 4 steps) on 16 vCPUs, summing to 48 s.", "r²SCAN single point with band energies (9 atoms, 648 k-points, bands at 159 k-points, spin-polarised): 21 s on 16 vCPUs (Intel Xeon).", "r²SCAN single point with density of states (9 atoms, 192 k-points, 1,536-point k-mesh for the density of states, spin-polarised): 16 s on 16 vCPUs (Intel Xeon).", "r²SCAN+SOC single point with density of states (9 atoms, 192 k-points, 1,536-point k-mesh for the density of states): 41 s on 16 vCPUs (Intel Xeon).", "Together these used 2.6 vCPU-hours."]}}